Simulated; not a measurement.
{"formula": "CsSnI2Br", "space_group": "P4/mmm", "property": "band gap", "method": {"name": "HSE06, without phonons or spin–orbit coupling, but for the values that name the coupling", "program": "dft", "known_error": "In our tests on 31 oxides and halides of Zn, Cd, Ga, In, Ge, Sn or Sb, HSE06's gap was nearly always narrower than the measured one, by 0.55 eV on average."}, "notes": ["The change that spin–orbit coupling makes to the gap is from HSE06 made self-consistent with it.", "If this is a halide perovskite, its gap with the coupling is far too narrow: in our tests by 0.5 eV with germanium, and in static cubic cells by 1.1 to 2.1 with tin and 1.5 with lead."], "caution": "Some of these results are doubtful; see the notes after them.", "values": {"band_gap_eV": 0.47, "gap_type": "direct", "valence_top_at": "A", "conduction_bottom_at": "A", "least_direct_gap_eV": 0.47, "band_gap_with_spin_orbit_eV": 0.13, "least_direct_gap_with_spin_orbit_eV": 0.13}, "measured": ["Measured on CsSnI2Br (alloy, Pm-3m): band gap 1.41 eV (film, 295 K, diffuse reflectance).", "Measured on CsSnI2Br (alloy, Pm-3m): band gap 1.37 eV (film, optical absorption onset).", "Measured on CsSnI2Br (phase not stated): optical gap 1.37 eV (Tauc plot)."], "structure": {"cell": {"a": 6.177, "c": 5.751}, "sites": [["Cs", "1a", 0, 0, 0], ["Sn", "1d", 0.5, 0.5, 0.5], ["I", "2e", 0, 0.5, 0.5], ["Br", "1c", 0.5, 0.5, 0]], "relaxed_in": "r²SCAN+rVV10", "starting_structure": "a calculated one, made by putting other elements into a structure from the Materials Project or the Crystallography Open Database and relaxing it with the learned potential PET-OMat"}, "ground_state": {"method": "r²SCAN+rVV10", "program": "dft", "energy_above_hull_meV_per_atom": 25, "band_gap_eV": 0.26, "band_gap_with_spin_orbit_eV": 0.0, "magnetic_order": "none"}, "notes_on_the_results": {"notes": ["In so narrow a gap the coupling may have inverted the bands, which this calculation doesn't check.", "The remaining notes are on the crystal's structure and ground state.", "The crystal's relaxation began in space group Cm with 5 atoms in the primitive cell, and ended within 0.03 Å of the higher symmetry of space group P4/mmm."]}, "run_times": {"this_property": ["HSE06 single point with band energies, 6 runs (5 atoms): from 14 s (54 k-points, bands at 3 k-points) to 41 s (75 k-points, bands at 4 k-points) on 16 vCPUs, summing to 2.3 min.", "HSE06+SOC single point (5 atoms, 54 k-points): 56 s on 16 vCPUs (AMD EPYC).", "HSE06+SOC single point with band energies, 3 runs (5 atoms, 54 k-points, bands at 5 k-points): 87 s to 3.9 min each on 16 vCPUs, summing to 8.9 min.", "Together these used 3.2 vCPU-hours."]}}